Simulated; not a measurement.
{"formula": "AlPO4", "space_group": "I-4", "property": "band gap", "method": {"name": "HSE06, without phonons or spin–orbit coupling, but for the values that name the coupling", "program": "dft"}, "notes": ["The remaining notes are on the crystal's structure and ground state.", "A real form can lie above another if it is made at high pressure or temperature. DFT can also misrank two forms, as r²SCAN puts rutile above anatase, and hcp Co above bcc."], "caution": "The crystal's structure or ground state is in some doubt; see the notes after the results.", "values": {"band_gap_eV": 7.64, "gap_type": "direct", "valence_top_at": "Γ", "conduction_bottom_at": "Γ", "least_direct_gap_eV": 7.64, "band_gap_with_spin_orbit_eV": 7.64}, "measured": ["Measured on AlPO4 (phase not stated): optical gap 8.1 eV."], "structure": {"cell": {"a": 5.003, "c": 7.388}, "sites": [["Al", "2a", 0, 0, 0], ["P", "2c", 0, 0.5, 0.25], ["O", "8g", 0.0995, 0.2696, 0.1323]], "relaxed_in": "r²SCAN", "starting_structure": "a calculated one from the Materials Project"}, "ground_state": {"method": "r²SCAN", "program": "dft", "energy_above_hull_meV_per_atom": 7, "band_gap_eV": 6.49, "magnetic_order": "none"}, "notes_on_the_results": {"notes": ["Spin–orbit coupling doesn't change the gap in r²SCAN on this structure, and so is taken not to change HSE06's.", "The remaining notes are on the crystal's structure and ground state.", "The crystal lies 7 meV per atom above another structure of this formula, a measured one (COD 9010367) in space group P3_121."], "on_the_method": {"known_error": "In our tests on 19 crystals other than halides to which it gave over 6 eV, HSE06 missed the measured gap, mostly an edge of absorption, by 0.65 eV on average, and was usually too narrow."}}, "run_times": {"this_property": ["HSE06 single point (6 atoms, 4×4×4 k-mesh): 6 s on 16 vCPUs (AMD EPYC).", "r²SCAN+SOC single point with band energies (6 atoms, 5×5×5 k-mesh, with a search for the band edges over many further k-points): 6 s on 16 vCPUs (AMD EPYC).", "Together these used 3.2 vCPU-minutes.", "Of these, the runs added for a study of the band edges with spin–orbit coupling (methods run: r²SCAN+SOC) used 96 vCPU-seconds.", "A calculation may also rest on runs that weren't added for it."]}}